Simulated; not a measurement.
{"formula": "ScHf2Zn3", "space_group": "P4/mmm", "property": "relaxed structure and formation energy", "method": {"name": "r²SCAN", "program": "dft", "known_error": "On alloys and other crystals with few anions or none in our tests, it missed measured formation enthalpies by 0.05 eV per atom and volumes by 1.5% on average. Its competing phases and elements may have used any of our builds. Put on one zero, their energies agreed within 0.13 meV per atom in nine of ten, but about one magnetic run in fifty ended in another state."}, "notes": ["A learned potential took the relaxation's first steps, and DFT finished it. No distortion of lower symmetry was looked for, except any that an order of spins or orbitals brings, so the crystal may be unstable against one.", "The values with spin–orbit coupling rest on a further run, with no atom moved. All the others leave it out.", "The hull is built from a list of measured and predicted phases of these elements, in the same method. Most of those were relaxed by a learned potential and then loosely by DFT, which in a few left the potential's cell as it was.", "In our tests the cohesive energies of 22 transition metals missed by 0.4 eV per atom on average, and a compound carries its elements' errors in proportion.", "The states at the Fermi level are averaged over about 0.1 eV.", "A label such as Zn1 counts that element's sites, in the structure's order.", "The formation energy is relative to hcp Sc (ferromagnetic in r²SCAN, unlike the real metal; the moments lower that metal by about 40 meV per Sc atom), hcp Hf and hcp Zn.", "Our list of phases has no other structure of this formula, so none was compared."], "values": {"formation_energy_eV_per_atom": -0.284, "energy_above_hull_meV_per_atom": 21, "cohesive_energy_eV_per_atom": 3.81, "band_gap_eV": 0.0, "states_at_fermi_level_per_eV_per_atom": 0.64, "unenhanced_sommerfeld_coefficient_mJ_per_K2_per_mol_of_atoms": 1.5, "density_g_per_cm3": 9.26, "volume_Å3_per_atom": 17.87, "magnetic_order": "none", "formation_energy_with_spin_orbit_eV_per_atom": -0.285, "band_gap_with_spin_orbit_eV": 0.0, "states_at_fermi_level_with_spin_orbit_per_eV_per_atom": 0.63, "dimensions_of_bonding": 3, "is_polar": false, "nearest_neighbours_Å": {"Hf–Zn": 2.85, "Sc–Zn": 2.86}, "neighbours": {"Sc": "8 Zn at 2.86 Å, 4 Sc at 3.28 Å and 2 Hf at 3.34 Å", "Hf": "8 Zn at 2.85 Å, 5 Hf (4 at 3.28 and 1 at 3.31 Å) and 1 Sc at 3.34 Å", "Zn1": "8 Hf at 2.85 Å and 6 Zn (4 at 3.28 and 2 at 3.32 Å)", "Zn2": "4 Hf at 2.85 Å, 4 Sc at 2.86 Å and 6 Zn (4 at 3.28, 1 at 3.32 and 1 at 3.35 Å)"}, "lowest_mixture_of_other_formulas": [{"formula": "Hf2Zn", "space_group": "I4/mmm", "share_of_atoms": 0.5, "formation_energy_eV_per_atom": -0.202, "structure_is_from": "the Materials Project"}, {"formula": "ScZn2", "space_group": "P6/mmm", "share_of_atoms": 0.5, "formation_energy_eV_per_atom": -0.407, "structure_is_by_analogy": true}], "energy_above_that_mixture_meV_per_atom": 21}, "structure": {"cell": {"a": 3.277, "c": 9.983}, "sites": [["Sc", "1a", 0, 0, 0], ["Hf", "2g", 0, 0, 0.3341], ["Zn", "1d", 0.5, 0.5, 0.5], ["Zn", "2h", 0.5, 0.5, 0.1679]], "relaxed_in": "r²SCAN", "before_relaxation": {"source": "a calculated one from the Alexandria database", "space_group": "P4/mmm", "cell": {"a": 3.324, "c": 9.902}, "sites": [["Sc", "1a", 0, 0, 0], ["Hf", "2g", 0, 0, 0.3342], ["Zn", "1d", 0.5, 0.5, 0.5], ["Zn", "2h", 0.5, 0.5, 0.168]]}}, "notes_on_the_results": {"notes": ["No lower state came from starting with parallel or opposed spins. The first, coarse run had moments, which died in the relaxation."]}, "run_times": {"relaxation_and_ground_state": ["The learned potential PET-MAD, first guess at the structure, which DFT may not use (6 atoms): 19 s on 4 vCPUs (Intel Xeon).", "r²SCAN single point, 10 runs: from 6 s (6 atoms, 288 k-points, light settings) to 42 s (12 atoms, 144 k-points, spin-polarised, light settings) on 4 vCPUs (AMD EPYC), summing to 3.0 min.", "r²SCAN relaxation, 3 runs (6 atoms, 5 steps): from 9 s (864 k-points) to 13 s (384 k-points, spin-polarised) on 16 vCPUs (AMD EPYC), summing to 33 s.", "r²SCAN single point with band energies (6 atoms, 392 k-points, bands at 205 k-points): 15 s on 4 vCPUs (AMD EPYC).", "r²SCAN single point with density of states (6 atoms, 243 k-points, 1,944-point k-mesh for the density of states): 11 s on 4 vCPUs (AMD EPYC).", "r²SCAN+SOC single point with density of states (6 atoms, 243 k-points, 1,944-point k-mesh for the density of states): 16 s on 16 vCPUs (AMD EPYC).", "Together these used 28 vCPU-minutes."]}}